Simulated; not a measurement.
{"formula": "Ca2N2I", "space_group": "C2/c", "property": "electric field gradients and quadrupole couplings", "method": {"name": "r²SCAN", "program": "dft", "known_error": "In our tests on 74 crystals, none a known magnet or with a U, 83 quadrupole couplings lay typically 10% from the measured ones, but small ones can be far off, and in four salts with nearly degenerate d orbitals Fe's Mössbauer splittings were mostly 1.6 to 3 times too large."}, "notes": ["The gradients are for atoms at rest. Vzz is the tensor's principal value of largest size. A coupling is the size of eQVzz/h, for the isotope's tabulated quadrupole moment Q (Stone, IAEA, INDC(NDS)-0833, 2021).", "Spin–orbit coupling is left out, which can move the gradients at and beside I. In our tests it moved some heavy elements' by next to nothing, and Bi's in Bi₂Se₃ by over half.", "The remaining notes are on the crystal's structure and ground state.", "r²SCAN can choose the wrong magnetic order, or give one to a crystal that really has none."], "caution": "The crystal's structure or ground state is in some doubt; see the notes after the results.", "structure": {"cell": {"a": 14.959, "b": 4.131, "c": 6.667, "beta": 101.64}, "sites": [["Ca", "8f", 0.1625, 0.2167, 0.1669], ["N", "8f", 0.2247, 0.3676, 0.527], ["I", "4e", 0, 0.7461, 0.25]], "relaxed_in": "r²SCAN", "starting_structure": "a calculated one from the Alexandria database"}, "values": {"sites": {"Ca": {"Vzz_1e21_V_per_m2": 2.27, "asymmetry": 0.67, "isotope": "43Ca", "quadrupole_coupling_size_MHz": 2.24, "highest_NQR_line_MHz": 0.457}, "N": {"Vzz_1e21_V_per_m2": -7.14, "asymmetry": 0.12, "isotope": "14N", "quadrupole_coupling_size_MHz": 3.53, "highest_NQR_line_MHz": 2.76}, "I": {"Vzz_1e21_V_per_m2": 16.7, "asymmetry": 0.41, "Vzz_axis": "at 43° to its shortest bond (to Ca)", "isotope": "127I", "quadrupole_coupling_size_MHz": 278, "highest_NQR_line_MHz": 80.7}}}, "ground_state": {"method": "r²SCAN", "program": "dft", "energy_above_hull_meV_per_atom": 23, "magnetic_order": "antiferromagnetic"}, "notes_on_the_results": {"notes": ["By Löwdin's projections, I's p orbital along the axis of Vzz holds 1.74 electrons, and the two across it 1.83 each on average. These counts move charge from anions to cations, so they compare only between sites with like neighbours, and to about 0.03 electron. In our tests an imbalance of under 0.2 electron followed the gradient poorly.", "The gradients are those of the magnetic state, whose order, uneven filling of the orbitals or slight distortion can give a site a gradient or an asymmetry that the structure's symmetry forbids. Where it makes a site's atoms differ, the largest is given. Vzz runs from +2.06 to +2.27 at Ca. An NQR line leaves out the hyperfine field of that order, which would split it.", "The remaining notes are on the crystal's structure and ground state.", "In its magnetic order, a distortion shifts atoms by up to 0.01 Å, which is averaged out in the structure that is given.", "In r²SCAN, a gap as narrow as this crystal's is often half the real one, or less."]}, "run_times": {"this_property": ["r²SCAN single point with electric field gradients (20 atoms, 280 k-points, spin-polarised): 3.1 min on 16 vCPUs (Intel Xeon).", "r²SCAN single point (20 atoms, 280 k-points, spin-polarised): 97 s on 16 vCPUs (AMD EPYC).", "Together these used 75 vCPU-minutes."]}}